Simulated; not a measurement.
{"material": "amorphous SiO₂/largely crystalline HfO₂ with an oxide layer of Ta", "family": "dipole layers between amorphous silica and largely crystalline hafnia", "design": {"dopant": "Ta", "codopant": null, "share": 50}, "added_cations_1e14_per_cm2": {"Ta": 7.26}, "method": "Learned potentials made this structure. NEP89 quenched the two films, and PET-MAD relaxed them, and then, with every mass set to 25 u, melted the middle of the stack at 5000 K, held it at 3200 K for 4.5 ps, cooled it to 1400 K in 9 ps and then to 100 K, and relaxed it. r²SCAN at 500 eV (PAW, Γ point, dipole correction) then relaxed it for up to 12 steps, towards 0.12 eV/Å. Atoms tagged 0 stayed where the potentials put them, and those tagged 2 moved as one body. The undoped stacks' and crystalline oxides' values were calculated beforehand in the DFT code, with the same PAW files. A threshold shift is the vacuum step of a blank, which is the same stack with a layer of HfO₂, less this stack's.", "check_against_measurements": "This method missed its check: for six elements, differences between mean shifts were 0.32 V off, where 0.25 was allowed and predicting no change gives 0.44. That supports a large change's direction, and not its size. The other quantities are unchecked.", "limits": "There is no silicon channel, gate metal or fixed charge, and the layer was put at the interface by hand. The potentials have no explicit long-range electrostatics. PET-MAD's energies favour large dipoles more than r²SCAN's do, so it probably exaggerates differences between layers. The slab's free faces can set its gap. The melt's height is fixed by an assumed volume for each oxide, which the added thickness mostly repeats.", "note": "This is one small glass. Its step scatters from glass to glass by 0.6 to 1.2 V, depending on the layer, so only the mean of many is a prediction. A state's shares are as the DFT code divides it among the atoms, and another division would give other shares.", "zero_of_the_shifts": "The blank only adds HfO₂ to HfO₂, which should shift nothing, yet its vacuum step lies 0.26 ± 0.05 V from that of the stack with no layer, for an unknown cause. So the zero of these shifts is unsure by about that much, and those from the blank were mostly more negative than the measured ones. This layer's mean shift is negative from the blank and positive from the stack with no layer, so the calculation doesn't show which way it moves a threshold.", "threshold_shift_of_all_cells_V": {"mean": -0.119, "standard_error": 0.067, "cells": 127, "mean_from_the_stack_with_no_layer": 0.142}, "left_out_of_the_mean_because": "the gap was under 0.2 eV", "r2SCAN": {"vacuum_step_hafnia_less_silica_eV": -4.057, "slab_gap_eV": 0.049, "highest_filled_state_shares": {"O": 0.94, "Si": 0.06, "Hf": 0.0, "Ta": 0.0}, "lowest_empty_state_shares": {"O": 0.39, "Si": 0.0, "Hf": 0.59, "Ta": 0.01}, "threshold_shift_V": 2.235, "largest_force_left_eV_per_angstrom": 0.086, "dopants": {"Ta": {"effective_coordination_number": 4.71, "oxygen_bond_angstrom": 1.923, "share_of_its_oxygens_on_Si": 0.18, "share_of_its_oxygens_on_Hf": 0.46}}, "Si_O_Si_bridges": 45, "oxygens_on_one_Si": 6, "O_O_bonds": 0}, "structure_from_the_learned_potentials": {"cell_angstrom": [10.5, 10.5, 30.0], "elements": "O O Si O O O O O O Si Si Si Si O O Si O Si O O O Si Si O O Si O O Si O O O O Si O Si Si O O Si O O O O O O O O Si O O O Si O O O O Si Si Si Si O Si Si O O O O O Si O O Hf O O Hf O Hf Hf O O O Hf Hf O O Hf O Hf O Hf O O O Hf O Hf O O O O O Hf O O O O O O O O O O O O O O O O Hf O O Hf Hf O O O Hf O O Hf Hf O O O Hf O O Hf Hf O Hf Hf Hf O O O O Ta O O O O O Ta O O Ta Ta Ta O O O O Ta O O O O O Ta Ta", "tags": "1100100101001000111011101110101010011110011010010110010101100001001110102121212121212111222222121111122122221112111121111112112222112222122121221111111111111111111111111111", "positions_angstrom": [[0.241, 2.735, 12.926], [4.332, 8.506, 9.969], [0.344, 5.976, 6.301], [9.718, 9.804, 5.49], [2.75, 4.788, 8.969], [4.152, 6.838, 7.988], [7.251, 0.693, 5.374], [9.306, 4.462, 11.246], [0.529, 8.757, 7.608], [6.843, 10.041, 11.496], [0.458, 9.596, 8.98], [3.5, 6.407, 6.561], [5.185, 5.05, 11.68], [6.832, 5.11, 6.851], [0.654, 3.058, 8.033], [5.507, 4.121, 6.719], [6.839, 10.318, 9.896], [9.391, 8.498, 11.28], [7.904, 5.587, 9.239], [6.113, 8.684, 7.994], [3.012, 2.202, 9.036], [3.846, 3.68, 9.178], [8.19, 5.575, 10.815], [4.323, 5.068, 6.104], [0.302, 8.567, 12.092], [1.651, 9.383, 11.674], [2.459, 4.55, 14.3], [5.189, 3.599, 8.228], [1.376, 2.038, 9.024], [5.562, 2.706, 5.847], [6.789, 5.255, 11.57], [8.28, 10.356, 7.577], [6.681, 0.932, 12.33], [6.818, 10.139, 8.26], [4.544, 0.043, 5.458], [1.4, 1.999, 12.048], [3.52, 3.507, 13.621], [5.693, 9.012, 12.027], [9.64, 9.078, 9.78], [5.759, 1.071, 6.011], [3.595, 9.379, 7.608], [4.559, 6.562, 11.759], [4.825, 4.355, 13.13], [9.48, 6.137, 7.231], [2.817, 2.678, 12.434], [8.721, 3.647, 7.581], [3.735, 7.748, 5.599], [1.682, 9.361, 10.048], [0.486, 8.895, 5.974], [0.926, 2.3, 10.554], [8.785, 7.008, 11.268], [1.92, 6.02, 6.779], [4.563, 8.34, 8.412], [8.172, 3.01, 13.023], [1.916, 9.595, 5.529], [4.592, 4.003, 10.626], [0.292, 7.362, 5.405], [4.404, 8.156, 11.523], [7.394, 1.721, 13.535], [8.717, 0.44, 6.106], [3.476, 9.358, 5.98], [0.119, 4.393, 5.822], [10.071, 3.192, 6.816], [9.537, 3.786, 12.696], [9.642, 1.796, 6.104], [0.574, 0.648, 8.604], [3.024, 8.697, 12.216], [1.522, 0.396, 12.278], [3.843, 2.449, 14.828], [8.234, 5.179, 7.718], [8.279, 9.452, 11.956], [5.866, 0.78, 7.607], [6.6, 5.887, 23.099], [8.114, 7.97, 19.422], [4.852, 7.001, 22.808], [6.658, 6.609, 19.098], [6.599, 4.514, 24.572], [4.76, 4.229, 20.536], [1.353, 3.224, 24.2], [3.41, 0.557, 16.813], [3.102, 4.514, 24.57], [6.653, 0.071, 20.823], [8.352, 8.474, 24.195], [3.202, 1.709, 18.523], [1.354, 9.729, 22.613], [7.015, 1.022, 16.944], [8.368, 4.189, 20.549], [3.938, 8.464, 17.78], [3.1, 5.887, 23.097], [3.101, 9.764, 24.571], [10.101, 0.641, 23.095], [10.101, 4.517, 24.572], [3.102, 2.074, 24.626], [6.602, 7.323, 24.624], [1.351, 9.698, 20.384], [1.353, 4.478, 22.616], [10.043, 7.004, 19.187], [9.784, 6.823, 17.073], [4.854, 5.439, 18.946], [5.166, 10.277, 15.306], [2.675, 6.251, 17.148], [8.35, 4.479, 22.617], [8.352, 3.223, 24.199], [10.005, 5.612, 20.935], [10.102, 2.075, 24.624], [3.1, 7.323, 24.622], [4.852, 1.752, 22.809], [10.102, 7.326, 24.623], [8.342, 2.932, 18.897], [2.885, 8.425, 20.263], [10.124, 0.412, 20.949], [8.35, 9.728, 22.611], [4.589, 7.725, 15.106], [10.072, 3.031, 20.928], [2.63, 3.208, 17.293], [3.036, 0.343, 21.01], [8.351, 7.003, 22.808], [3.159, 5.601, 20.966], [6.696, 5.531, 20.903], [6.646, 1.486, 18.968], [0.618, 8.648, 18.33], [6.357, 2.966, 20.388], [10.092, 1.774, 19.341], [6.601, 0.638, 23.099], [1.381, 0.825, 19.002], [3.09, 3.158, 20.067], [10.101, 9.767, 24.565], [1.352, 8.474, 24.196], [4.851, 9.725, 22.614], [1.353, 1.755, 22.808], [8.52, 9.588, 20.528], [1.306, 4.464, 20.488], [4.852, 4.476, 22.614], [6.602, 2.073, 24.625], [6.602, 9.764, 24.57], [4.852, 8.471, 24.198], [9.636, 2.172, 16.987], [8.351, 1.754, 22.808], [3.101, 0.638, 23.1], [3.322, 6.856, 19.01], [1.351, 7.003, 22.807], [4.654, 9.614, 20.542], [10.1, 5.889, 23.1], [4.852, 3.222, 24.197], [6.375, 2.26, 14.66], [8.425, 0.752, 14.385], [5.138, 2.43, 17.698], [9.732, 5.026, 13.751], [3.706, 9.208, 16.14], [1.96, 8.755, 15.691], [4.582, 4.921, 15.869], [1.384, 6.122, 19.311], [10.254, 8.404, 20.705], [8.246, 4.665, 16.209], [8.757, 0.5, 16.194], [5.362, 7.861, 19.893], [6.381, 6.83, 17.136], [9.16, 6.119, 15.141], [5.712, 6.336, 15.514], [5.138, 1.563, 15.912], [8.564, 5.394, 18.852], [4.826, 0.489, 19.117], [8.533, 0.399, 18.97], [0.46, 4.661, 16.227], [2.504, 4.678, 16.21], [0.446, 3.67, 18.763], [7.396, 6.495, 14.543], [10.118, 7.688, 14.774], [8.652, 9.183, 16.524], [0.148, 0.044, 16.168], [9.55, 4.021, 17.369], [0.137, 8.657, 16.417]]}, "structure_after_r2SCAN": {"cell_angstrom": [10.5, 10.5, 30.0], "elements": "O O Si O O O O O O Si Si Si Si O O Si O Si O O O Si Si O O Si O O Si O O O O Si O Si Si O O Si O O O O O O O O Si O O O Si O O O O Si Si Si Si O Si Si O O O O O Si O O Hf O O Hf O Hf Hf O O O Hf Hf O O Hf O Hf O Hf O O O Hf O Hf O O O O O Hf O O O O O O O O O O O O O O O O Hf O O Hf Hf O O O Hf O O Hf Hf O O O Hf O O Hf Hf O Hf Hf Hf O O O O Ta O O O O O Ta O O Ta Ta Ta O O O O Ta O O O O O Ta Ta", "tags": "1100100101001000111011101110101010011110011010010110010101100001001110102121212121212111222222121111122122221112111121111112112222112222122121221111111111111111111111111111", "positions_angstrom": [[0.201, 2.643, 12.922], [4.319, 8.508, 9.97], [0.344, 5.976, 6.301], [9.718, 9.804, 5.49], [2.77, 4.769, 9.141], [4.152, 6.838, 7.988], [7.251, 0.693, 5.374], [9.218, 4.343, 11.276], [0.529, 8.757, 7.608], [6.827, 9.927, 11.482], [0.458, 9.596, 8.98], [3.5, 6.407, 6.561], [5.167, 4.997, 11.683], [6.832, 5.11, 6.851], [0.654, 3.058, 8.033], [5.507, 4.121, 6.719], [6.838, 10.283, 9.906], [9.406, 8.434, 11.273], [7.898, 5.555, 9.258], [6.113, 8.684, 7.994], [3.032, 2.158, 9.033], [3.847, 3.666, 9.211], [8.168, 5.524, 10.831], [4.323, 5.068, 6.104], [0.3, 8.536, 12.116], [1.65, 9.342, 11.671], [2.328, 4.481, 14.33], [5.189, 3.599, 8.228], [1.403, 2.039, 9.003], [5.562, 2.706, 5.847], [6.777, 5.252, 11.637], [8.28, 10.356, 7.577], [6.609, 0.793, 12.361], [6.818, 10.139, 8.26], [4.544, 0.043, 5.458], [1.381, 1.944, 12.025], [3.444, 3.487, 13.633], [5.704, 8.878, 12.025], [9.65, 9.039, 9.789], [5.759, 1.071, 6.011], [3.595, 9.379, 7.608], [4.506, 6.493, 11.732], [4.749, 4.392, 13.216], [9.48, 6.137, 7.231], [2.782, 2.653, 12.448], [8.721, 3.647, 7.581], [3.735, 7.748, 5.599], [1.674, 9.349, 10.057], [0.486, 8.895, 5.974], [0.927, 2.267, 10.545], [8.835, 6.925, 11.298], [1.92, 6.02, 6.779], [4.563, 8.34, 8.412], [8.124, 2.831, 13.1], [1.916, 9.595, 5.529], [4.683, 3.862, 10.687], [0.292, 7.362, 5.405], [4.376, 8.089, 11.499], [7.306, 1.557, 13.57], [8.717, 0.44, 6.106], [3.476, 9.358, 5.98], [0.119, 4.393, 5.822], [10.071, 3.192, 6.816], [9.456, 3.639, 12.697], [9.642, 1.796, 6.104], [0.574, 0.648, 8.604], [3.016, 8.645, 12.226], [1.535, 0.352, 12.3], [3.73, 2.414, 14.867], [8.234, 5.179, 7.718], [8.272, 9.369, 11.954], [5.866, 0.78, 7.607], [6.342, 5.599, 23.162], [7.868, 7.715, 19.504], [4.593, 6.712, 22.871], [6.408, 6.376, 19.124], [6.34, 4.226, 24.634], [4.506, 4.009, 20.584], [1.094, 2.935, 24.262], [3.198, 0.392, 16.819], [2.844, 4.226, 24.633], [6.396, -0.182, 20.895], [8.093, 8.185, 24.258], [2.957, 1.509, 18.507], [1.095, 9.441, 22.675], [6.795, 0.796, 16.991], [8.115, 3.942, 20.598], [3.703, 8.286, 17.822], [2.842, 5.599, 23.159], [2.842, 9.476, 24.634], [9.843, 0.352, 23.158], [9.843, 4.229, 24.634], [2.843, 1.785, 24.688], [6.343, 7.035, 24.687], [1.1, 9.446, 20.414], [1.094, 4.19, 22.678], [9.811, 6.767, 19.272], [9.591, 6.633, 17.178], [4.588, 5.226, 18.997], [4.947, 10.131, 15.307], [2.388, 6.079, 17.186], [8.091, 4.19, 22.679], [8.093, 2.935, 24.261], [9.755, 5.357, 21.005], [9.843, 1.787, 24.686], [2.842, 7.035, 24.684], [4.593, 1.464, 22.871], [9.843, 7.038, 24.686], [8.092, 2.683, 18.971], [2.648, 8.184, 20.315], [9.866, 0.163, 21.001], [8.091, 9.44, 22.674], [4.417, 7.548, 15.177], [9.817, 2.778, 20.989], [2.426, 3.038, 17.335], [2.776, 0.07, 21.095], [8.092, 6.715, 22.87], [2.911, 5.346, 21.047], [6.44, 5.289, 20.954], [6.387, 1.273, 18.998], [0.44, 8.415, 18.459], [6.093, 2.735, 20.439], [9.845, 1.524, 19.389], [6.342, 0.35, 23.161], [1.158, 0.61, 19.074], [2.85, 2.926, 20.109], [9.842, 9.478, 24.627], [1.094, 8.185, 24.258], [4.592, 9.437, 22.677], [1.094, 1.467, 22.871], [8.258, 9.345, 20.58], [1.07, 4.204, 20.538], [4.594, 4.188, 22.676], [6.344, 1.785, 24.687], [6.343, 9.476, 24.633], [4.593, 8.183, 24.26], [9.392, 1.947, 17.059], [8.092, 1.466, 22.87], [2.842, 0.35, 23.162], [3.075, 6.651, 19.029], [1.092, 6.715, 22.869], [4.404, 9.387, 20.588], [9.842, 5.601, 23.162], [4.594, 2.934, 24.26], [6.253, 2.073, 14.691], [8.294, 0.559, 14.455], [4.939, 2.228, 17.747], [9.586, 4.859, 13.801], [3.508, 9.034, 16.169], [1.762, 8.587, 15.766], [4.376, 4.766, 15.999], [1.151, 5.874, 19.393], [9.996, 8.167, 20.784], [8.054, 4.477, 16.27], [8.539, 0.258, 16.26], [5.126, 7.644, 19.915], [6.149, 6.608, 17.163], [9.007, 5.913, 15.192], [5.527, 6.133, 15.508], [4.973, 1.406, 15.91], [8.335, 5.151, 18.908], [4.558, 0.288, 19.186], [8.283, 0.141, 19.014], [0.246, 4.444, 16.293], [2.331, 4.507, 16.23], [0.215, 3.415, 18.834], [7.256, 6.327, 14.619], [10.015, 7.465, 14.872], [8.45, 8.928, 16.541], [-0.064, -0.174, 16.373], [9.337, 3.789, 17.414], [-0.053, 8.431, 16.516]]}, "run_times": ["melt and quench of 2 cells with the learned potential PET-MAD, 64 runs (172 atoms): 2,169 to 5,211 s each on 4 vCPUs (AMD EPYC, Intel Xeon).", "r²SCAN relaxation, 128 runs (172 atoms): 123 to 933 s each on 16 vCPUs (AMD EPYC, Intel Xeon).", "HSE06 single point, 4 runs (172 atoms): 501 to 856 s each on 16 vCPUs (AMD EPYC, Intel Xeon)."]}